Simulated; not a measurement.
{"formula": "PbS3", "space_group": "P2_1/m", "property": "quasiparticle band gap", "method": {"name": "G₀W₀ from r²SCAN, without phonons or spin–orbit coupling", "program": "dft", "known_error": "In our tests on nine simple compounds of Tl, Pb or Bi, G₀W₀ from r²SCAN was 0.7 eV too wide on average without spin–orbit coupling."}, "notes": ["Spin–orbit coupling on Pb can narrow the gap by tenths of an eV or more where its p or d states form a band edge, above all a degenerate one.", "The DFT code gives the quasiparticle levels, and our own scripts extrapolate them in plane waves and k-points and interpolate them onto a denser mesh of k-points.", "Coordinates of k are in the reciprocal axes of the conventional cell."], "caution": "Some of these results are doubtful; see the notes after them.", "structure": {"cell": {"a": 5.619, "b": 4.015, "c": 9.341, "beta": 105.21}, "sites": [["Pb", "2e", 0.1986, 0.25, 0.3607], ["S", "2e", 0.3483, 0.25, 0.861], ["S", "2e", 0.6947, 0.25, 0.9429], ["S", "2e", 0.7241, 0.25, 0.4414]], "relaxed_in": "r²SCAN+rVV10", "starting_structure": "a calculated one from the Alexandria database"}, "values": {"band_gap_eV": 0.83, "gap_type": "indirect", "valence_top_at": "Γ", "conduction_bottom_at": "near k = (0.2, 0, 0.05)", "least_direct_gap_eV": 0.92, "least_direct_gap_at": "near k = (0.14, 0, 0.03)", "numerical_error_eV": 0.06, "quasiparticle_weight_at_valence_top": 0.72, "quasiparticle_weight_at_conduction_bottom": 0.71, "gap_between_the_same_states_in_r²SCAN_eV": 0.37, "gap_between_the_same_states_with_bare_exchange_eV": 4.2, "band_gap_with_spin_orbit_eV": null}, "ground_state": {"method": "r²SCAN+rVV10", "program": "dft", "energy_above_hull_meV_per_atom": 84, "band_gap_eV": 0.36, "band_gap_with_spin_orbit_eV": 0.37, "magnetic_order": "none"}, "notes_on_the_results": {"notes": ["G₀W₀ starts from r²SCAN without rVV10, whose gap on this structure is 0.37 eV.", "At their nearest, the two edges' k-points lie 0.24 Å⁻¹ apart.", "On 72 k-points, with the screening and the empty bands cut off at 100 eV, G₀W₀'s gap is an unconverged 0.76 eV. Extrapolating the mesh, from 32 and 72 points, changes that by +0.04 eV. Extrapolating the basis, by runs with harder PAW files and cutoffs of up to 260 eV on a coarser mesh, and by a remainder that is fitted to higher cutoffs in small cells, changes it by +0.03 eV. An edge lies between the mesh's points, where the correction is interpolated. The numerical error is about ±0.06 eV, mostly from the basis.", "The gap with spin–orbit coupling isn't given as a value. The coupling leaves r²SCAN with a least direct gap of 0.47 eV, too narrow to rule out an inversion of the bands. Adding its shifts all the same would leave 0.84 eV, which may be far out. If the bands are inverted, the shifts go to the wrong states, and that figure is too wide by about twice r²SCAN's inverted gap."]}, "run_times": {"this_property": ["G₀W₀@r²SCAN quasiparticle energies with their ground state, 4 runs (8 atoms): from 14 s (4 k-points, 494 bands, 100 eV screening cutoff) to 46 s (32 k-points, 494 bands, 100 eV screening cutoff) on 4 vCPUs (AMD EPYC), summing to 1.9 min.", "G₀W₀@r²SCAN quasiparticle energies with their ground state, 2 runs (8 atoms): 23 s (4 k-points, 1,976 bands, 260 eV screening cutoff) and 27 s (72 k-points, 494 bands, 100 eV screening cutoff) on 16 vCPUs (AMD EPYC).", "r²SCAN+rVV10 single point with band energies, 2 runs (8 atoms, 120 k-points): 6 s (bands at 3 k-points) and 7 s (bands at 32 k-points) on 4 vCPUs.", "r²SCAN single point, 2 runs (8 atoms): 5 s (48 k-points) and 7 s (180 k-points) on 4 vCPUs (AMD EPYC).", "r²SCAN single point with band energies, 2 runs (8 atoms, 120 k-points): 3 s (bands at 1 k-point) and 7 s (bands at 200 k-points) on 16 vCPUs (AMD EPYC).", "r²SCAN single point with band energies, 3 runs (8 atoms): from 8 s (120 k-points, bands at 27 k-points) to 9 s (80 k-points, bands at 7 k-points) on 4 vCPUs, summing to 25 s.", "r²SCAN+SOC single point with band energies (8 atoms, 80 k-points, with a search for the band edges over many further k-points): 3 s on one H100 GPU.", "r²SCAN+SOC single point with band energies (8 atoms, 80 k-points, bands at 7 k-points): 5 s on 16 vCPUs (AMD EPYC).", "Together these used 28 vCPU-minutes and 3 s of an H100."]}}